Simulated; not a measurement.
{"series": "Core levels of the products of the adsorption of SiCl4 on monoclinic HfO₂(-111)", "what_changes": "how the surface is ended", "about": "These values are gathered from the members' own records, and the series may have further members that aren't given here. A pair of members is compared in the methods that have both. The methods disagree on it if two put it in opposite orders, each by more than any stated margin, and it's otherwise too close to tell if one is within that margin. Signs are counted likewise. A percentage is null where the mean size is within the margin. Agreement between methods doesn't show that they're right.", "quantities": [{"quantity": "Si 2p3/2 binding energy from the clean face's vacuum level, in eV", "methods_and_checks": ["Plane-wave PAW DFT in VASP 6.6.1, as the difference of total energies with and without a core hole, corrected on a surface for the hole's periodic images. Each functional takes the same structure, which r²SCAN+rVV10 in our DFT code relaxed, mostly from a learned potential's proposal. Each element's binding energies are tied to one measured line, so the functionals' agreement on their size shows little, and it's their changes between members that test them. The runs have a frozen core, and on our test molecules r²SCAN's 2p shifts of Al, Si, P and S were on average 6 to 7% larger than all-electron PySCF's, by up to 0.6 eV, and some metals' were off by as large a share or more. A small shift whose initial- and final-state parts nearly cancel can be off by a larger one. A member with unlike atoms of an element gives the sort that its note names. Unless the quantity names an element, that atom can be of another element from one member to the next, as the one that binds comes first. Outside metals each face has its own zero, its vacuum level, so a change of binding energy between faces includes that of their potentials, and spectra wouldn't show it as it stands. Members can differ in their site and coverage, and their own records have the known errors."], "members": [{"member": "bare monoclinic HfO₂(-111)", "note": "2p3/2 of Si in Cl3Si, bonded to 3 Cl, and to O of the surface; its sort is unchecked against measurements", "r²SCAN": 109.03, "HSE06": 109.13, "PBEsol": 108.78}, {"member": "hydroxylated monoclinic HfO₂(-111), with 2.3 terminal OH and 2.3 bridging OH per nm²", "note": "2p3/2 of Si in Cl3Si, bonded to 3 Cl, and to 2 O of the surface; its sort is unchecked against measurements", "r²SCAN": 108.53, "HSE06": 108.64, "PBEsol": 108.26}, {"member": "hydroxylated monoclinic HfO₂(-111), with 2.3 terminal OH, 2.3 bridging OH and 2.3 H₂O per nm²", "note": "2p3/2 of Si in Cl3Si, bonded to 3 Cl, and to 2 O of the surface; its sort is unchecked against measurements", "r²SCAN": 107.43, "HSE06": 107.53, "PBEsol": 107.21}], "agreement": {"margin": 0.1, "all methods": {"on_each_member's_sign": {"agree": 3, "disagree": 0}, "on_each_pair's_order": {"agree": 3, "disagree": 0}}, "HSE06 against r²SCAN": {"on_each_member's_sign": {"agree": 3, "disagree": 0}, "on_each_pair's_order": {"agree": 3, "disagree": 0}, "mean_difference": 0.103, "mean_absolute_difference_as_percent_of_the_mean_size": 0.1, "mean_absolute_difference_in_changes_between_members_as_percent_of_their_mean_size": 0.6}, "PBEsol against r²SCAN": {"on_each_member's_sign": {"agree": 3, "disagree": 0}, "on_each_pair's_order": {"agree": 3, "disagree": 0}, "mean_difference": -0.247, "mean_absolute_difference_as_percent_of_the_mean_size": 0.2, "mean_absolute_difference_in_changes_between_members_as_percent_of_their_mean_size": 3.1}}}, {"quantity": "shift from free SiCl4's Si bonded to 4 Cl, in eV", "methods_and_checks": ["Plane-wave PAW DFT in VASP 6.6.1, as the difference of total energies with and without a core hole, corrected on a surface for the hole's periodic images. Each functional takes the same structure, which r²SCAN+rVV10 in our DFT code relaxed, mostly from a learned potential's proposal. Each element's binding energies are tied to one measured line, so the functionals' agreement on their size shows little, and it's their changes between members that test them. The runs have a frozen core, and on our test molecules r²SCAN's 2p shifts of Al, Si, P and S were on average 6 to 7% larger than all-electron PySCF's, by up to 0.6 eV, and some metals' were off by as large a share or more. A small shift whose initial- and final-state parts nearly cancel can be off by a larger one. A member with unlike atoms of an element gives the sort that its note names. Unless the quantity names an element, that atom can be of another element from one member to the next, as the one that binds comes first. Outside metals each face has its own zero, its vacuum level, so a change of binding energy between faces includes that of their potentials, and spectra wouldn't show it as it stands. Members can differ in their site and coverage, and their own records have the known errors."], "members": [{"member": "bare monoclinic HfO₂(-111)", "note": "2p3/2 of Si in Cl3Si, bonded to 3 Cl, and to O of the surface; counted from free SiCl4's Si bonded to 4 Cl; its sort is unchecked against measurements", "r²SCAN": -1.17, "HSE06": -1.15, "PBEsol": -1.2}, {"member": "hydroxylated monoclinic HfO₂(-111), with 2.3 terminal OH and 2.3 bridging OH per nm²", "note": "2p3/2 of Si in Cl3Si, bonded to 3 Cl, and to 2 O of the surface; counted from free SiCl4's Si bonded to 4 Cl; its sort is unchecked against measurements", "r²SCAN": -1.67, "HSE06": -1.63, "PBEsol": -1.73}, {"member": "hydroxylated monoclinic HfO₂(-111), with 2.3 terminal OH, 2.3 bridging OH and 2.3 H₂O per nm²", "note": "2p3/2 of Si in Cl3Si, bonded to 3 Cl, and to 2 O of the surface; counted from free SiCl4's Si bonded to 4 Cl; its sort is unchecked against measurements", "r²SCAN": -2.77, "HSE06": -2.75, "PBEsol": -2.78}], "agreement": {"margin": 0.1, "all methods": {"on_each_member's_sign": {"agree": 3, "disagree": 0}, "on_each_pair's_order": {"agree": 3, "disagree": 0}}, "HSE06 against r²SCAN": {"on_each_member's_sign": {"agree": 3, "disagree": 0}, "on_each_pair's_order": {"agree": 3, "disagree": 0}, "mean_difference": 0.0267, "mean_absolute_difference_as_percent_of_the_mean_size": 1.4, "mean_absolute_difference_in_changes_between_members_as_percent_of_their_mean_size": 1.3}, "PBEsol against r²SCAN": {"on_each_member's_sign": {"agree": 3, "disagree": 0}, "on_each_pair's_order": {"agree": 3, "disagree": 0}, "mean_difference": -0.0333, "mean_absolute_difference_as_percent_of_the_mean_size": 1.8, "mean_absolute_difference_in_changes_between_members_as_percent_of_their_mean_size": 3.1}}}, {"quantity": "Cl 2p3/2 binding energy from the clean face's vacuum level, in eV", "methods_and_checks": ["Plane-wave PAW DFT in VASP 6.6.1, as the difference of total energies with and without a core hole, corrected on a surface for the hole's periodic images. Each functional takes the same structure, which r²SCAN+rVV10 in our DFT code relaxed, mostly from a learned potential's proposal. Each element's binding energies are tied to one measured line, so the functionals' agreement on their size shows little, and it's their changes between members that test them. The runs have a frozen core, and on our test molecules r²SCAN's 2p shifts of Al, Si, P and S were on average 6 to 7% larger than all-electron PySCF's, by up to 0.6 eV, and some metals' were off by as large a share or more. A small shift whose initial- and final-state parts nearly cancel can be off by a larger one. A member with unlike atoms of an element gives the sort that its note names. Unless the quantity names an element, that atom can be of another element from one member to the next, as the one that binds comes first. Outside metals each face has its own zero, its vacuum level, so a change of binding energy between faces includes that of their potentials, and spectra wouldn't show it as it stands. Members can differ in their site and coverage, and their own records have the known errors."], "members": [{"member": "bare monoclinic HfO₂(-111)", "note": "2p3/2 of Cl, bonded to 2 Hf of the surface; its sort is unchecked against measurements", "r²SCAN": 203.48, "HSE06": 203.48, "PBEsol": 203.54}, {"member": "hydroxylated monoclinic HfO₂(-111), with 2.3 terminal OH and 2.3 bridging OH per nm²", "note": "2p3/2 of Cl, bonded to Hf of the surface; its sort is unchecked against measurements", "r²SCAN": 202.73, "HSE06": 202.72, "PBEsol": 202.81}, {"member": "hydroxylated monoclinic HfO₂(-111), with 2.3 terminal OH, 2.3 bridging OH and 2.3 H₂O per nm²", "note": "2p3/2 of Cl in Cl3Si, bonded to Si, and to Hf of the surface; its sort is unchecked against measurements", "r²SCAN": 204.11, "HSE06": 204.12, "PBEsol": 204.1}], "agreement": {"margin": 0.1, "all methods": {"on_each_member's_sign": {"agree": 3, "disagree": 0}, "on_each_pair's_order": {"agree": 3, "disagree": 0}}, "HSE06 against r²SCAN": {"on_each_member's_sign": {"agree": 3, "disagree": 0}, "on_each_pair's_order": {"agree": 3, "disagree": 0}, "mean_difference": 0.0, "mean_absolute_difference_as_percent_of_the_mean_size": 0.0, "mean_absolute_difference_in_changes_between_members_as_percent_of_their_mean_size": 1.4}, "PBEsol against r²SCAN": {"on_each_member's_sign": {"agree": 3, "disagree": 0}, "on_each_pair's_order": {"agree": 3, "disagree": 0}, "mean_difference": 0.0433, "mean_absolute_difference_as_percent_of_the_mean_size": 0.0, "mean_absolute_difference_in_changes_between_members_as_percent_of_their_mean_size": 6.5}}}, {"quantity": "shift from free SiCl4's Cl bonded to Si, in eV", "methods_and_checks": ["Plane-wave PAW DFT in VASP 6.6.1, as the difference of total energies with and without a core hole, corrected on a surface for the hole's periodic images. Each functional takes the same structure, which r²SCAN+rVV10 in our DFT code relaxed, mostly from a learned potential's proposal. Each element's binding energies are tied to one measured line, so the functionals' agreement on their size shows little, and it's their changes between members that test them. The runs have a frozen core, and on our test molecules r²SCAN's 2p shifts of Al, Si, P and S were on average 6 to 7% larger than all-electron PySCF's, by up to 0.6 eV, and some metals' were off by as large a share or more. A small shift whose initial- and final-state parts nearly cancel can be off by a larger one. A member with unlike atoms of an element gives the sort that its note names. Unless the quantity names an element, that atom can be of another element from one member to the next, as the one that binds comes first. Outside metals each face has its own zero, its vacuum level, so a change of binding energy between faces includes that of their potentials, and spectra wouldn't show it as it stands. Members can differ in their site and coverage, and their own records have the known errors."], "members": [{"member": "bare monoclinic HfO₂(-111)", "note": "2p3/2 of Cl, bonded to 2 Hf of the surface; counted from free SiCl4's Cl bonded to Si; its sort is unchecked against measurements", "r²SCAN": -3.23, "HSE06": -3.24, "PBEsol": -3.15}, {"member": "hydroxylated monoclinic HfO₂(-111), with 2.3 terminal OH and 2.3 bridging OH per nm²", "note": "2p3/2 of Cl, bonded to Hf of the surface; counted from free SiCl4's Cl bonded to Si; its sort is unchecked against measurements", "r²SCAN": -3.98, "HSE06": -4.0, "PBEsol": -3.89}, {"member": "hydroxylated monoclinic HfO₂(-111), with 2.3 terminal OH, 2.3 bridging OH and 2.3 H₂O per nm²", "note": "2p3/2 of Cl in Cl3Si, bonded to Si, and to Hf of the surface; counted from free SiCl4's Cl bonded to Si; its sort is unchecked against measurements", "r²SCAN": -2.6, "HSE06": -2.6, "PBEsol": -2.6}], "agreement": {"margin": 0.1, "all methods": {"on_each_member's_sign": {"agree": 3, "disagree": 0}, "on_each_pair's_order": {"agree": 3, "disagree": 0}}, "HSE06 against r²SCAN": {"on_each_member's_sign": {"agree": 3, "disagree": 0}, "on_each_pair's_order": {"agree": 3, "disagree": 0}, "mean_difference": -0.01, "mean_absolute_difference_as_percent_of_the_mean_size": 0.3, "mean_absolute_difference_in_changes_between_members_as_percent_of_their_mean_size": 1.4}, "PBEsol against r²SCAN": {"on_each_member's_sign": {"agree": 3, "disagree": 0}, "on_each_pair's_order": {"agree": 3, "disagree": 0}, "mean_difference": 0.0567, "mean_absolute_difference_as_percent_of_the_mean_size": 1.7, "mean_absolute_difference_in_changes_between_members_as_percent_of_their_mean_size": 6.5}}}, {"quantity": "shift from the substrate's own line, of a surface atom that the species has changed, in eV", "methods_and_checks": ["Plane-wave PAW DFT in VASP 6.6.1, as the difference of total energies with and without a core hole, corrected on a surface for the hole's periodic images. Each functional takes the same structure, which r²SCAN+rVV10 in our DFT code relaxed, mostly from a learned potential's proposal. Each element's binding energies are tied to one measured line, so the functionals' agreement on their size shows little, and it's their changes between members that test them. The runs have a frozen core, and on our test molecules r²SCAN's 2p shifts of Al, Si, P and S were on average 6 to 7% larger than all-electron PySCF's, by up to 0.6 eV, and some metals' were off by as large a share or more. A small shift whose initial- and final-state parts nearly cancel can be off by a larger one. A member with unlike atoms of an element gives the sort that its note names. Unless the quantity names an element, that atom can be of another element from one member to the next, as the one that binds comes first. Outside metals each face has its own zero, its vacuum level, so a change of binding energy between faces includes that of their potentials, and spectra wouldn't show it as it stands. Members can differ in their site and coverage, and their own records have the known errors."], "members": [{"member": "bare monoclinic HfO₂(-111)", "note": "4f7/2 of surface Hf bonded to 6 O, and to Cl of the species; its sort is unchecked against measurements", "r²SCAN": 0.13, "HSE06": 0.13, "PBEsol": 0.11}, {"member": "hydroxylated monoclinic HfO₂(-111), with 2.3 terminal OH and 2.3 bridging OH per nm²", "note": "4f7/2 of surface Hf bonded to 6 O, and to Cl of the species; its sort is unchecked against measurements", "r²SCAN": 0.33, "HSE06": 0.35, "PBEsol": 0.3}, {"member": "hydroxylated monoclinic HfO₂(-111), with 2.3 terminal OH, 2.3 bridging OH and 2.3 H₂O per nm²", "note": "4f7/2 of surface Hf bonded to 6 O, and to Cl of the species; its sort is unchecked against measurements", "r²SCAN": 0.26, "HSE06": 0.28, "PBEsol": 0.24}], "agreement": {"margin": 0.1, "all methods": {"on_each_member's_sign": {"agree": 3, "disagree": 0}, "on_each_pair's_order": {"agree": 2, "disagree": 0, "too_close_to_tell": 1}}, "HSE06 against r²SCAN": {"on_each_member's_sign": {"agree": 3, "disagree": 0}, "on_each_pair's_order": {"agree": 2, "disagree": 0, "too_close_to_tell": 1}, "mean_difference": 0.0133, "mean_absolute_difference_as_percent_of_the_mean_size": 5.6, "mean_absolute_difference_in_changes_between_members_as_percent_of_their_mean_size": 10.0}, "PBEsol against r²SCAN": {"on_each_member's_sign": {"agree": 3, "disagree": 0}, "on_each_pair's_order": {"agree": 2, "disagree": 0, "too_close_to_tell": 1}, "mean_difference": -0.0233, "mean_absolute_difference_as_percent_of_the_mean_size": 9.7, "mean_absolute_difference_in_changes_between_members_as_percent_of_their_mean_size": 5.0}}}]}